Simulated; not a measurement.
{"formula": "K3Co(NO2)6", "space_group": "Fm-3", "property": "refractive index and optical absorption", "method": {"name": "r²SCAN+U by independent particles, moved to HSE06's gap, without excitons, local fields, phonons or spin–orbit coupling", "program": "dft"}, "notes": ["The onsets share the error of HSE06's gap. In our tests on eight compounds of Cr, Fe, Co or Ni without moments, HSE06's gap was always wider than the measured one, by 0.5 to 2.3 eV, about as much as it lay above plain r²SCAN's.", "The remaining notes are on the crystal's structure and ground state.", "In a compound of low-spin Fe, Co or Ni without moments, the gap in r²SCAN+U can be too wide as well as too narrow."], "caution": "Some of these results are doubtful; see the notes after them.", "structure": {"cell": {"a": 10.446}, "sites": [["K", "4a", 0, 0, 0], ["K", "8c", 0.25, 0.25, 0.25], ["Co", "4b", 0.5, 0.5, 0.5], ["N", "24e", 0.3139, 0, 0], ["O", "48h", 0, 0.1024, 0.2547]], "relaxed_in": "r²SCAN+U (U = 2.3 eV on Co)", "starting_structure": "a calculated one from the Materials Project"}, "values": {"refractive_index_at_long_wavelengths": 1.77, "electronic_permittivity": 3.14, "refractive_index_at_589_nm": 1.82, "abbe_number": 20, "onset_of_direct_absorption_at_1_per_μm_eV": 4.57, "onset_above_band_gap_eV": 0.02, "onset_of_direct_absorption_at_10_per_μm_eV": 4.66, "direct_absorption_at_589_nm_per_μm": 0, "efficiency_of_an_ideal_solar_cell_0.5_μm_thick_by_direct_absorption_percent": 0.0}, "measured": ["Measured: refractive index 1.723."], "ground_state": {"method": "r²SCAN+U", "program": "dft", "energy_above_hull_meV_per_atom": 97, "magnetic_order": "none"}, "notes_on_the_results": {"notes": ["The shift to HSE06's gap, of 1.39 eV, is probably set by d or f levels. It would then be false for the other transitions, and this spectrum far from the real one.", "Every transition is moved up by 1.39 eV, which makes the least direct gap 4.55 eV, as in HSE06. That is also its band gap.", "The transition across r²SCAN+U's least direct gap, at X, is forbidden or nearly so: its Kane energy 2|p|²/m is under 0.01 eV. The first transition at that point whose mean Kane energy is 1 eV or more lies 0.24 eV higher.", "Up to 12 eV, the mean ε₂, smoothed by 0.1 eV, has peaks of 8.3 at 4.9 eV, 9.7 at 6.7 eV, 1.5 at 7.3 eV and 2.1 at 11.1 eV.", "If this gap lies between the filled and the empty d levels of Co, HSE06 may overstate it, since in pyrite it sets such levels over 1 eV farther apart than GW does (Zhang and Jiang, 2021, Front. Chem. 9, 747972). The onsets would then be too high, and the index too low."], "on_the_method": {"known_error": "In our test on pyrite, in which so large a shift was set by d levels, this method put the edge of absorption over 1 eV too high."}}, "run_times": {"this_property": ["HSE06 single point with band energies (22 atoms, 16 k-points, bands at 2 k-points): 13 s on 16 vCPUs (AMD EPYC).", "r²SCAN+U single point with independent-particle optics (22 atoms, 5×5×5 k-mesh, 141 bands, k·p interpolation between the k-points): 40 s on 4 vCPUs (AMD EPYC).", "r²SCAN+U single point with independent-particle optics (22 atoms, 5×5×5 k-mesh, 1 k-point for the optics, 39 empty bands): 18 s on 4 vCPUs (AMD EPYC).", "Together these used 7.3 vCPU-minutes."]}}